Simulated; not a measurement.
{"formula": "C6H7N3", "space_group": "P2_1/c", "property": "spin–orbit splittings at the band edges", "method": {"name": "r²SCAN with spin–orbit coupling", "program": "dft", "known_error": "In our tests on 11 semiconductors with no atom heavier than tellurium, r²SCAN's split-off energies were typically 5% under the measured ones (in Carrier and Wei, arXiv:cond-mat/0403409), while its gaps are usually too narrow, and its spin splittings have had only one test against measurement (Sakano et al., arXiv:1205.3005)."}, "notes": ["The bands, and so the gap, were made self-consistent with spin–orbit coupling, with no atom moved.", "The crystal has an inversion, which with time reversal keeps every level twofold, so no band's spins are split.", "Coordinates of k are in the reciprocal axes of the conventional cell.", "The remaining notes are on the crystal's structure and ground state.", "In a crystal of molecules, the gap in r²SCAN+rVV10 was typically 35 to 45% narrower than by G₀W₀ in our tests."], "values": {"r²SCAN_gap_without_the_coupling_eV": 3.4, "r²SCAN_gap_with_the_coupling_eV": 3.4, "valence_top_at": "near k = (0.29, 0, 0.17)", "conduction_bottom_at": "zone-boundary point k = (0.5, 0, 0)", "valence_spin_splitting_meV": 0, "valence_spin_splitting_coefficient_α_eV_Å": 0, "conduction_spin_splitting_meV": 0, "conduction_spin_splitting_coefficient_α_eV_Å": 0}, "structure": {"cell": {"a": 3.814, "b": 15.291, "c": 10.613, "beta": 95.24}, "sites": [["C", "4e", 0.048, 0.1999, 0.3662], ["C", "4e", 0.1431, 0.1063, 0.8696], ["C", "4e", 0.1087, 0.5353, 0.829], ["C", "4e", 0.1471, 0.7268, 0.2463], ["C", "4e", 0.1765, 0.6897, 0.7999], ["C", "4e", 0.324, 0.6585, 0.3151], ["H", "4e", 0.0356, 0.6133, 0.5562], ["H", "4e", 0.1424, 0.009, 0.6465], ["H", "4e", 0.263, 0.0418, 0.8778], ["H", "4e", 0.2341, 0.0135, 0.2729], ["H", "4e", 0.3478, 0.1559, 0.8834], ["H", "4e", 0.2735, 0.55, 0.9156], ["H", "4e", 0.3304, 0.6857, 0.8908], ["N", "4e", 0.0485, 0.6151, 0.7551], ["N", "4e", 0.206, 0.1709, 0.4554], ["N", "4e", 0.4715, 0.6017, 0.3698]], "relaxed_in": "r²SCAN+rVV10", "starting_structure": "a measured one from the Crystallography Open Database"}, "ground_state": {"method": "r²SCAN+rVV10", "program": "dft", "energy_above_hull_meV_per_atom": 278, "magnetic_order": "none"}, "notes_on_the_results": {"notes": ["Without the coupling, neither edge is a threefold level that lies clear of the other bands, so no split-off energy is given.", "The remaining notes are on the crystal's structure and ground state.", "Its volume ends 9% smaller than in the measured structure from which it began. The calculation leaves out thermal and zero-point expansion."]}, "run_times": {"this_property": ["r²SCAN single point, 2 runs (64 atoms): 8 s (20 k-points) and 12 s (72 k-points) on 16 vCPUs (AMD EPYC).", "r²SCAN single point with band energies, 3 runs (64 atoms, 20 k-points): from 8 s (bands at 20 k-points) to 17 s (bands at 55 k-points) on 16 vCPUs (AMD EPYC), summing to 38 s.", "r²SCAN+SOC single point with band energies (64 atoms, 20 k-points, with a search for the band edges over many further k-points): 26 s on 16 vCPUs (Intel Xeon).", "Together these used 22 vCPU-minutes."]}}